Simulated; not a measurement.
{"molecule": "SiHMe(OEt)2", "what": "How diethoxy(methyl)silane (DEMS) ionises, takes up an electron and breaks into ions, in the gas", "formula": "C5H14O2Si", "ligands": {"Me": "methyl", "OEt": "ethoxo"}, "about": "Each species is calculated as one molecule in vacuum, in its lowest form found. Molecules are chosen to fill series, and some have never been made.", "series": ["The ions of SiHMe(OEt)ₙ, in the gas", "Ions by the loss of H from SiHMe(OEt)ₙ, in the gas", "Ions by the loss of Me from SiHMe(OEt)ₙ, in the gas"], "method": {"program": "PySCF 2.15.1, with density fitting. Our own code converges most of its orbitals, by direct minimisation, moves the atoms, and does some of its sums in a faster order.", "structures": "Relaxed in ωB97X-D3(BJ) and def2-TZVP (def2-SVP on C and H past 12 atoms), with core potentials beyond Kr, and with diffuse s and p functions for an anion. Differences of its forces gave the harmonic vibrations. Hirshfeld's charges and spins rest on spherical, spin-restricted Hartree–Fock atoms in their ground configurations, with fractional fillings.", "search": "A neutral's shapes, conformers and spins were searched with the learned potential OrbMol-v2, and then with DFT. Each ion was relaxed in its likely spins, first in def2-SVP, from the neutral's structure, from forms that the potential proposed and, with up to 8 atoms, from stretched and bent ones. It's the lowest form that any start reached, even if its bonds changed. Other isomers weren't searched for, and may lie lower.", "energies": "Differences of single points on those structures, with all electrons and scalar relativity (X2C), in x2c-TZVPPall with diffuse s, p and d functions (on H, x2c-TZVPall with a diffuse s). Each electronic state is the lowest found in ωB97X-D3(BJ), and the other methods start from it. Open shells are unrestricted, and so is a singlet where that was found to lower it. The main method is ωB97M-V, whose VV10 term is added after convergence, and B2GP-PLYP is a double hybrid. Each species has the spin that is lowest in ωB97M-V, unless all three other functionals put another lower. PBE0, and r²SCAN more so, tend to spread a hole or an extra electron too widely, which makes such ions too stable. An anion counts only if it holds its electron, in ωB97M-V and at its own structure, since the energy of one that doesn't depends on the basis.", "CCSD(T)": "On BHandHLYP's determinant of the same state, in x2c-QZVPPall with diffuse s to f functions (on H, x2c-TZVPPall with diffuse s and p). The empty orbitals are cut to the natural ones with fillings over about 10⁻⁴, and MP2 adds the rest. The valence is correlated, with the outer core of groups 1 to 12 and the filled d shell of groups 13 and 14. It isn't extrapolated to a complete basis.", "shared_terms": "Every method's value includes the same spin–orbit shift, from two-component X2C with Boettger's screening, in a split-valence basis, with 30% exact and 70% non-collinear Slater exchange, whose spin part is scaled where a transition metal's spin would otherwise change. In tests that scaling itself lowered a state by up to 0.14 eV (2% of an ionisation energy), and which states had it isn't recorded. The shift can also miss much of a degenerate level's lowering, which matters most in small radicals of heavy metals. Adiabatic values and thresholds are for 0 K, with the same unscaled zero-point energies. Vertical ones have none. An affinity is positive where the anion lies below the neutral.", "neutrals_whose_search_was_refined_in_PBE0-D3(BJ)_in_dft": ["SiHMe(OEt)2", "SiMe(OEt)2", "SiH(OEt)2", "CH3", "SiHMe(OEt)", "OEt"]}, "checks_against_measurements": ["On 58 measured vertical ionisation energies of main-group molecules (all closed-shell, and mostly halides, hydrides and organics), ωB97M-V is off by a mean of 0.14 eV (1.3%), which passes the limit of 3% that was set beforehand, as do its trends. It had no case like this one, so this counts as unchecked.", "On 34 measured adiabatic ionisation energies of main-group molecules (mostly small hydrides, halides and alkyls, and none of Ga, In, Sn or Zn), ωB97M-V is off by a mean of 0.16 eV (1.6%), which passes the limit of 3% that was set beforehand, as do its trends. It had no case like this one, so this counts as unchecked.", "On 16 measured thresholds of dissociative ionisation (of halomethanes, three hydrides and three carbonyls), ωB97M-V is off by a mean of 0.25 eV (2.1%), which passes the limit of 3% that was set beforehand, as do its trends. It had no case like this one, so this counts as unchecked.", "Vertical affinities and the other thresholds have no check of their own."], "check_of_the_search": "120 of these molecules, of up to 25 atoms, were drawn at random and calculated again from other starts, with twice the search. Of 63 main-group ones, 59 kept their ionisation energies and adiabatic affinity within 0.05 eV (about 0.5% of an ionisation energy), and in 1 a value changed by over 0.2 eV or only one search found the ion. Of 57 with a transition metal, 54 kept their ionisation energies and adiabatic affinity within 0.05 eV (about 0.5% of an ionisation energy), and in none a value changed by over 0.2 eV or only one search found the ion.", "check_in_a_second_code": "Psi4 1.11 repeated ωB97M-V's single points for 56 small molecules drawn at random, from its own first guess and with no search for the electronic state. Of 99 adiabatic ionisation energies and affinities, 88 agree within 0.02 eV (about 0.2% of an ionisation energy, or 1% of an affinity), and 9 differ by over 0.1 eV. In 8 of those Psi4's total energies are the higher, as they would be if it stopped in a higher state. The median difference is 0.3 meV. ", "doubts": ["Some of these results are doubtful; see the notes after them."], "ionisation": {"vertical_ionisation_energy": {"eV": {"ωB97M-V": 10.16, "PBE0-D3(BJ)": 9.72, "r²SCAN-D4": 9.39, "B2GP-PLYP-D3(BJ)": 10.36, "CCSD(T)": 10.38}, "agreement": "They agree on its sign, and span 0.99 eV (10% of ωB97M-V's).", "of_which_eV": {"spin–orbit": 0.0}}, "adiabatic_ionisation_energy": {"eV": {"ωB97M-V": 9.41, "PBE0-D3(BJ)": 9.21, "r²SCAN-D4": 9.03, "B2GP-PLYP-D3(BJ)": 9.34, "CCSD(T)": 9.48}, "agreement": "They agree on its sign, and span 0.45 eV (5% of ωB97M-V's).", "of_which_eV": {"zero-point": -0.07, "spin–orbit": 0.0}}, "the_ion's_relaxation_from_the_neutral's_structure_in_ωB97M-V_eV": -0.68, "the_orbital_that_is_emptied_in_ωB97M-V": {"percent_on": {"O 2p": 68, "H 1s": 16, "C 2p": 12}, "rms_radius_Å": 2.0, "without_that_electron_it_is_a": "doublet"}}, "attachment": {"notes": ["At the neutral's structure, SiHMe(OEt)2⁻ isn't bound in these calculations, so no vertical affinity is given.", "No form of SiHMe(OEt)2⁻ was found that holds its electron and lies less than 1 eV above SiHMe(OEt)2, in ωB97X-D3(BJ) and without zero-point energy."]}, "breaking": {"a_threshold_is": "The least energy that an electron has to bring, for two parts at rest in their lowest forms. An ion can appear later than that, since no barrier or rate of breaking is calculated, and attachment happens only at the molecule's resonances, which aren't calculated either. A negative threshold means that the step gives out energy. To break a bond into neutrals or an ion pair, an electron usually has to excite the molecule first, which can take several eV more than the energy given. Only the breaks that are listed were calculated, and another, such as one within a ligand or the loss of H2 or HX, may need less.", "breaks": [{"parts": [{"species": "SiMe(OEt)2", "name": "diethoxo(methyl)silicon", "spins": {"SiMe(OEt)2": "doublet", "SiMe(OEt)2⁺": "singlet", "SiMe(OEt)2⁻": "singlet"}, "in_ωB97M-V_eV": {"adiabatic ionisation energy": 5.62, "adiabatic electron affinity": 1.27}}, {"species": "H", "name": "hydrogen atom", "spins": {"H": "doublet", "H⁺": "singlet", "H⁻": "singlet"}, "in_ωB97M-V_eV": {"adiabatic ionisation energy": 13.45, "adiabatic electron affinity": 0.76}}], "thresholds": [{"bond dissociation energy at 0 K": "SiHMe(OEt)2 → SiMe(OEt)2 + H", "eV": {"ωB97M-V": 4.11, "PBE0-D3(BJ)": 3.84, "r²SCAN-D4": 3.84, "B2GP-PLYP-D3(BJ)": 3.97, "CCSD(T)": 4.08}, "agreement": "They agree on its sign, and span 0.27 eV (7% of ωB97M-V's).", "of_which_eV": {"zero-point": -0.27, "spin–orbit": 0.0}}, {"dissociative ionisation": "e⁻ + SiHMe(OEt)2 → SiMe(OEt)2⁺ + H + 2 e⁻", "eV": {"ωB97M-V": 9.72, "PBE0-D3(BJ)": 9.65, "r²SCAN-D4": 9.7, "B2GP-PLYP-D3(BJ)": 9.65, "CCSD(T)": 9.83}, "agreement": "They agree on its sign, and span 0.18 eV (2% of ωB97M-V's).", "of_which_eV": {"zero-point": -0.22, "spin–orbit": 0.0}, "dissociation_energy_of_SiHMe(OEt)2⁺_into_these_in_ωB97M-V_eV": 0.32}, {"dissociative ionisation": "e⁻ + SiHMe(OEt)2 → SiMe(OEt)2 + H⁺ + 2 e⁻", "eV": {"ωB97M-V": 17.56, "PBE0-D3(BJ)": 17.47, "r²SCAN-D4": 17.44, "B2GP-PLYP-D3(BJ)": 17.55, "CCSD(T)": 17.68}, "agreement": "They agree on its sign, and span 0.24 eV (1% of ωB97M-V's).", "of_which_eV": {"zero-point": -0.27, "spin–orbit": 0.0}, "dissociation_energy_of_SiHMe(OEt)2⁺_into_these_in_ωB97M-V_eV": 8.15}, {"dissociative attachment": "e⁻ + SiHMe(OEt)2 → SiMe(OEt)2⁻ + H", "eV": {"ωB97M-V": 2.83, "PBE0-D3(BJ)": 2.81, "r²SCAN-D4": 2.86, "B2GP-PLYP-D3(BJ)": 2.91, "CCSD(T)": 2.86}, "agreement": "They agree on its sign, and span 0.10 eV (4% of ωB97M-V's).", "of_which_eV": {"zero-point": -0.32, "spin–orbit": 0.0}}, {"dissociative attachment": "e⁻ + SiHMe(OEt)2 → SiMe(OEt)2 + H⁻", "eV": {"ωB97M-V": 3.34, "PBE0-D3(BJ)": 3.25, "r²SCAN-D4": 3.16, "B2GP-PLYP-D3(BJ)": 3.46, "CCSD(T)": 3.35}, "agreement": "They agree on its sign, and span 0.30 eV (9% of ωB97M-V's).", "of_which_eV": {"zero-point": -0.27, "spin–orbit": 0.0}}, {"ion pair": "e⁻ + SiHMe(OEt)2 → SiMe(OEt)2⁺ + H⁻ + e⁻", "eV": {"ωB97M-V": 8.96, "PBE0-D3(BJ)": 9.07, "r²SCAN-D4": 9.02, "B2GP-PLYP-D3(BJ)": 9.14, "CCSD(T)": 9.11}, "agreement": "They agree on its sign, and span 0.18 eV (2% of ωB97M-V's).", "of_which_eV": {"zero-point": -0.22, "spin–orbit": 0.0}}]}, {"parts": [{"species": "SiH(OEt)2", "name": "diethoxohydridosilicon", "spins": {"SiH(OEt)2": "doublet", "SiH(OEt)2⁺": "singlet", "SiH(OEt)2⁻": "singlet"}, "in_ωB97M-V_eV": {"adiabatic ionisation energy": 6.04, "adiabatic electron affinity": 1.41}}, {"species": "CH3", "name": "methyl radical", "spins": {"CH3": "doublet", "CH3⁺": "singlet", "CH3⁻": "singlet"}, "in_ωB97M-V_eV": {"adiabatic ionisation energy": 9.74, "adiabatic electron affinity": 0.05}}], "thresholds": [{"bond dissociation energy at 0 K": "SiHMe(OEt)2 → SiH(OEt)2 + CH3", "eV": {"ωB97M-V": 4.12, "PBE0-D3(BJ)": 3.89, "r²SCAN-D4": 3.71, "B2GP-PLYP-D3(BJ)": 3.95, "CCSD(T)": 4.06}, "agreement": "They agree on its sign, and span 0.41 eV (10% of ωB97M-V's).", "of_which_eV": {"zero-point": -0.24, "spin–orbit": 0.0}}, {"dissociative ionisation": "e⁻ + SiHMe(OEt)2 → SiH(OEt)2⁺ + CH3 + 2 e⁻", "eV": {"ωB97M-V": 10.16, "PBE0-D3(BJ)": 10.13, "r²SCAN-D4": 10.0, "B2GP-PLYP-D3(BJ)": 10.03, "CCSD(T)": 10.2}, "agreement": "They agree on its sign, and span 0.20 eV (2% of ωB97M-V's).", "of_which_eV": {"zero-point": -0.19, "spin–orbit": 0.0}, "dissociation_energy_of_SiHMe(OEt)2⁺_into_these_in_ωB97M-V_eV": 0.76}, {"dissociative ionisation": "e⁻ + SiHMe(OEt)2 → SiH(OEt)2 + CH3⁺ + 2 e⁻", "eV": {"ωB97M-V": 13.86, "PBE0-D3(BJ)": 13.88, "r²SCAN-D4": 13.86, "B2GP-PLYP-D3(BJ)": 13.73, "CCSD(T)": 13.87}, "agreement": "They agree on its sign, and span 0.15 eV (1% of ωB97M-V's).", "of_which_eV": {"zero-point": -0.2, "spin–orbit": 0.0}, "dissociation_energy_of_SiHMe(OEt)2⁺_into_these_in_ωB97M-V_eV": 4.45}, {"dissociative attachment": "e⁻ + SiHMe(OEt)2 → SiH(OEt)2⁻ + CH3", "eV": {"ωB97M-V": 2.71, "PBE0-D3(BJ)": 2.69, "r²SCAN-D4": 2.58, "B2GP-PLYP-D3(BJ)": 2.76, "CCSD(T)": 2.71}, "agreement": "They agree on its sign, and span 0.18 eV (7% of ωB97M-V's).", "of_which_eV": {"zero-point": -0.3, "spin–orbit": 0.0}}, {"dissociative attachment": "e⁻ + SiHMe(OEt)2 → SiH(OEt)2 + CH3⁻", "eV": {"ωB97M-V": 4.07, "PBE0-D3(BJ)": 3.96, "r²SCAN-D4": 3.84, "B2GP-PLYP-D3(BJ)": 4.0, "CCSD(T)": 4.0}, "agreement": "They agree on its sign, and span 0.23 eV (6% of ωB97M-V's).", "of_which_eV": {"zero-point": -0.27, "spin–orbit": 0.0}}, {"ion pair": "e⁻ + SiHMe(OEt)2 → SiH(OEt)2⁺ + CH3⁻ + e⁻", "eV": {"ωB97M-V": 10.11, "PBE0-D3(BJ)": 10.21, "r²SCAN-D4": 10.13, "B2GP-PLYP-D3(BJ)": 10.08, "CCSD(T)": 10.15}, "agreement": "They agree on its sign, and span 0.13 eV (1% of ωB97M-V's).", "of_which_eV": {"zero-point": -0.22, "spin–orbit": 0.0}}]}, {"parts": [{"species": "SiHMe(OEt)", "name": "ethoxohydrido(methyl)silicon", "spins": {"SiHMe(OEt)": "doublet", "SiHMe(OEt)⁺": "singlet", "SiHMe(OEt)⁻": "singlet"}, "in_ωB97M-V_eV": {"adiabatic ionisation energy": 6.22, "adiabatic electron affinity": 1.14}}, {"species": "OEt", "name": "ethoxyl radical", "spins": {"OEt": "doublet", "OEt⁺": "singlet", "OEt⁻": "singlet"}, "in_ωB97M-V_eV": {"adiabatic ionisation energy, to OEt⁺ (rearranged)": 6.28, "adiabatic electron affinity": 1.55}, "notes": ["OEt⁺ has 1 stretched or broken C–H bond (1.89 Å) and 1 new O–H contact at a bonding distance (0.98 Å).", "In the search's def2-SVP, the lowest form with the neutral's bonds is a triplet 3.9 eV higher, which may not be a minimum."]}], "thresholds": [{"bond dissociation energy at 0 K": "SiHMe(OEt)2 → SiHMe(OEt) + OEt", "eV": {"ωB97M-V": 5.1, "PBE0-D3(BJ)": 4.77, "r²SCAN-D4": 4.73, "B2GP-PLYP-D3(BJ)": 5.08, "CCSD(T)": 5.18}, "agreement": "They agree on its sign, and span 0.45 eV (9% of ωB97M-V's).", "of_which_eV": {"zero-point": -0.24, "spin–orbit": 0.0}}, {"dissociative ionisation": "e⁻ + SiHMe(OEt)2 → SiHMe(OEt)⁺ + OEt + 2 e⁻", "eV": {"ωB97M-V": 11.32, "PBE0-D3(BJ)": 11.19, "r²SCAN-D4": 11.19, "B2GP-PLYP-D3(BJ)": 11.37, "CCSD(T)": 11.54}, "agreement": "They agree on its sign, and span 0.35 eV (3% of ωB97M-V's).", "of_which_eV": {"zero-point": -0.22, "spin–orbit": 0.0}, "dissociation_energy_of_SiHMe(OEt)2⁺_into_these_in_ωB97M-V_eV": 1.91}, {"dissociative ionisation": "e⁻ + SiHMe(OEt)2 → SiHMe(OEt) + OEt⁺ (rearranged) + 2 e⁻", "eV": {"ωB97M-V": 11.38, "PBE0-D3(BJ)": 11.18, "r²SCAN-D4": 11.17, "B2GP-PLYP-D3(BJ)": 11.37, "CCSD(T)": 11.5}, "agreement": "They agree on its sign, and span 0.33 eV (3% of ωB97M-V's).", "of_which_eV": {"zero-point": -0.12, "spin–orbit": 0.0}, "dissociation_energy_of_SiHMe(OEt)2⁺_into_these_in_ωB97M-V_eV": 1.97}, {"dissociative attachment": "e⁻ + SiHMe(OEt)2 → SiHMe(OEt)⁻ + OEt", "eV": {"ωB97M-V": 3.96, "PBE0-D3(BJ)": 3.84, "r²SCAN-D4": 3.85, "B2GP-PLYP-D3(BJ)": 4.14, "CCSD(T)": 4.09}, "agreement": "They agree on its sign, and span 0.30 eV (8% of ωB97M-V's).", "of_which_eV": {"zero-point": -0.3, "spin–orbit": 0.0}}, {"dissociative attachment": "e⁻ + SiHMe(OEt)2 → SiHMe(OEt) + OEt⁻", "eV": {"ωB97M-V": 3.56, "PBE0-D3(BJ)": 3.31, "r²SCAN-D4": 3.24, "B2GP-PLYP-D3(BJ)": 3.48, "CCSD(T)": 3.53}, "agreement": "They agree on its sign, and span 0.32 eV (9% of ωB97M-V's).", "of_which_eV": {"zero-point": -0.23, "spin–orbit": 0.0}}, {"ion pair": "e⁻ + SiHMe(OEt)2 → SiHMe(OEt)⁺ + OEt⁻ + e⁻", "eV": {"ωB97M-V": 9.77, "PBE0-D3(BJ)": 9.73, "r²SCAN-D4": 9.69, "B2GP-PLYP-D3(BJ)": 9.76, "CCSD(T)": 9.88}, "agreement": "They agree on its sign, and span 0.19 eV (2% of ωB97M-V's).", "of_which_eV": {"zero-point": -0.21, "spin–orbit": 0.0}}]}], "notes": ["In ωB97M-V the lowest dissociative ionisation here is e⁻ + SiHMe(OEt)2 → SiMe(OEt)2⁺ + H + 2 e⁻, at 9.72 eV. It's the lowest in the other methods too.", "In ωB97M-V the lowest dissociative attachment here is e⁻ + SiHMe(OEt)2 → SiH(OEt)2⁻ + CH3, at 2.71 eV. It's the lowest in the other methods too."]}, "structures": [{"species": "SiHMe(OEt)2", "spin": "singlet", "in_ωB97X-D3(BJ)": {"parts": [{"part": "Si", "count": 1, "Hirshfeld_charge_e": 0.45}, {"part": "H", "count": 1, "distances_Å": {"Si–H": 1.485}, "Hirshfeld_charge_e": -0.09}, {"part": "Me", "count": 1, "distances_Å": {"Si–C": 1.856}, "Hirshfeld_charge_e": -0.07}, {"part": "OEt", "count": 2, "distances_Å": {"Si–O": 1.646}, "Hirshfeld_charge_e": -0.15}], "angles_degrees": {"C–Si–H": [113], "C–Si–O": [106, 112], "H–Si–O": [104, 110], "O–Si–O": [112]}, "zero_point_energy_eV": 5.156, "atoms_Å": "Si 0.000 0.000 0.000; H 0.745 1.276 0.152; C -1.061 -0.410 1.466; H -1.757 0.419 1.668; H -1.665 -1.313 1.284; H -0.449 -0.574 2.366; C -1.758 0.533 -3.529; C -0.580 0.501 -2.572; O -1.030 0.113 -1.279; H -2.520 1.247 -3.180; H -1.429 0.835 -4.536; H -2.225 -0.462 -3.598; H -0.100 1.496 -2.516; H 0.186 -0.211 -2.930; C 0.452 -3.001 -1.623; C 0.960 -2.521 -0.271; O 1.181 -1.117 -0.251; H 0.345 -4.098 -1.625; H 1.158 -2.721 -2.420; H -0.529 -2.557 -1.855; H 1.923 -3.002 -0.033; H 0.250 -2.808 0.527"}}, {"species": "SiHMe(OEt)2⁺", "spin": "doublet", "⟨S²⟩_in_ωB97M-V": 0.76, "starts_relaxed": {"by the learned potential": 38, "by DFT": 3}, "in_ωB97X-D3(BJ)": {"parts": [{"part": "Si", "count": 1, "Hirshfeld_charge_e": 0.59, "Hirshfeld_spin": 0.13}, {"part": "H", "count": 1, "distances_Å": {"Si–H": 1.476}, "Hirshfeld_charge_e": 0.0, "Hirshfeld_spin": 0.07}, {"part": "Me", "count": 1, "distances_Å": {"Si–C": 2.134}, "Hirshfeld_charge_e": 0.3, "Hirshfeld_spin": 0.6}, {"part": "OEt", "count": 1, "distances_Å": {"Si–O": 1.587}, "Hirshfeld_charge_e": 0.04, "Hirshfeld_spin": 0.09}, {"part": "OEt", "count": 1, "distances_Å": {"Si–O": 1.581}, "Hirshfeld_charge_e": 0.06, "Hirshfeld_spin": 0.1}], "angles_degrees": {"C–Si–H": [96], "C–Si–O": [102, 103], "H–Si–O": [114, 119], "O–Si–O": [118]}, "zero_point_energy_eV": 5.085, "atoms_Å": "Si 0.000 0.000 0.000; H 0.868 1.137 0.362; C -1.567 0.462 1.372; H -1.841 1.471 1.040; H -2.265 -0.349 1.130; H -1.020 0.382 2.320; C -2.617 1.182 -2.420; C -1.115 1.143 -2.253; O -0.738 0.021 -1.405; H -3.128 1.365 -1.462; H -2.886 1.999 -3.108; H -2.988 0.238 -2.846; H -0.720 2.074 -1.814; H -0.603 0.973 -3.212; C -1.178 -3.162 0.300; C 0.268 -2.761 0.095; O 0.504 -1.396 0.544; H -1.308 -4.213 0.002; H -1.856 -2.555 -0.322; H -1.467 -3.075 1.359; H 0.563 -2.820 -0.964; H 0.953 -3.378 0.691"}}], "notes_on_the_results": {"doubts": ["OEt keeps 1 imaginary mode, of up to 64i cm⁻¹, which pushing the atoms that way didn't remove."]}, "run_times": ["ωB97X-D3(BJ) relaxations of a neutral species, with its vibrations, and its single points in four functionals and with spin–orbit coupling, and its ions at that structure, its Hartree–Fock orbitals and its dipole in small fields, in PySCF, 3 runs (18 to 22 atoms): 798 to 1,088 s each on 8 vCPUs (AMD EPYC).", "CCSD(T) in a quadruple-zeta basis, in PySCF, 9 runs (21 to 22 atoms): 626 to 11,371 s each on 32 vCPUs (AMD EPYC).", "search over the ions' shapes, conformers and spins, with the learned potential OrbMol-v2, 6 runs (4 to 22 atoms): 24 to 187 s each on 4 vCPUs (AMD EPYC, Intel Xeon).", "ωB97X-D3(BJ) relaxations of a cation, with its vibrations, and its single points in four functionals and with spin–orbit coupling, in PySCF, 3 runs (18 to 22 atoms): 457 to 1,338 s each on 8 vCPUs (AMD EPYC).", "ωB97X-D3(BJ) relaxations of an anion, in PySCF (22 atoms): 652 s on 8 vCPUs (Intel Xeon).", "ωB97X-D3(BJ) relaxations of an anion, with its vibrations, and its single points in four functionals and with spin–orbit coupling, in PySCF, 2 runs (18 to 21 atoms): 941 to 1,222 s each on 8 vCPUs (AMD EPYC, Intel Xeon).", "ωB97X-D3(BJ) relaxations of a neutral species, with its vibrations, and its single points in four functionals and with spin–orbit coupling, and its ions at that structure, its Hartree–Fock orbitals and its dipole in small fields, in PySCF, 4 runs (1 to 14 atoms): 6 to 969 s each on 4 vCPUs (AMD EPYC).", "CCSD(T) in a quadruple-zeta basis, in PySCF, 9 runs (1 to 8 atoms): 4 to 244 s each on 4 vCPUs (AMD EPYC).", "ωB97X-D3(BJ) relaxations of a cation, with its vibrations, and its single points in four functionals and with spin–orbit coupling, in PySCF, 4 runs (1 to 14 atoms): 4 to 413 s each on 4 vCPUs (AMD EPYC).", "ωB97X-D3(BJ) relaxations of an anion, with its vibrations, and its single points in four functionals and with spin–orbit coupling, in PySCF, 4 runs (1 to 14 atoms): 4 to 560 s each on 4 vCPUs (AMD EPYC).", "CCSD(T) in a quadruple-zeta basis, in PySCF, 6 runs (18 atoms): 433 to 4,016 s each on 16 vCPUs (AMD EPYC, Intel Xeon).", "CCSD(T) in a quadruple-zeta basis, in PySCF, 6 runs (14 atoms): 140 to 1,043 s each on 8 vCPUs (AMD EPYC, Intel Xeon)."]}